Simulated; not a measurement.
{"property": "migration barrier of a dopant or an impurity", "host": "ZrSiO4", "host_structure": "zircon-type", "guest": "Ar", "defect": "interstitial Ar", "charge": 0, "unpaired_electrons": 0, "choice_of_charge": "Only this charge was tried. It needn't be the stable one at a given Fermi level.", "definition": "The highest point of the lowest path that was found on which the guest can travel without end in at least one direction, counted from the defect's lowest form (a form is a relaxed local minimum), at a fixed charge and spin. As for diffusion in equilibrium, the path needn't pass through that form, though a guest that starts there has to get out of it first. The guest may take a host atom's site while that atom stays beside it (within 3.3 Å for the lowest form, unless the path has a lower one, and about 4.7 Å on the way, or 0.3 Å more in the larger cell). It leaves out the energy to form the defect, and any trapping at others.", "method": "Plane-wave PAW DFT in our DFT code, on the host's r²SCAN lattice, with the supercell fixed and all atoms free. Forms were relaxed from many starts and joined by climbing-image elastic bands, in r²SCAN at 420 eV, in 96 sites with one mean-value k-point. The search then went on from its low forms and hops in 324 sites with the Γ point. In all it took 56 relaxations and 40 bands in r²SCAN. r²SCAN's barrier is from single points on the deciding structures, at 520 eV with one mean-value k-point. HSE06's adds to each of those the change from r²SCAN to HSE06 in the 96-site cell, where both relaxed the forms and the bands. HSE06 had no search of its own. The barrier has no spin polarisation. Single points at 420 eV, with the searches' k-points, then tested the lowest form and the highest saddle against r²SCAN's triplet and, if that lay under 2.5 eV above, against a start with opposite spins. Warnings about magnetism can come from those. There is no zero-point, thermal, spin–orbit or added dispersion term.", "known_errors": "Against measured barriers of interstitials, r²SCAN missed 13 in covalent semiconductors, mostly silicon, by 0.11 eV on average (at worst 0.75 too low); 5 of H, Li and He in TiO₂, SnO₂ and In₂O₃ by 0.42 eV on average (at worst 1.15 too low); and 10 loosely measured ones, most in nitrides, by 0.43 eV on average (at worst 1.15 too low). HSE06 did about as well. None was of a halogen or in HfO₂, ZrO₂ or Al₂O₃, and a measured barrier can include trapping or be along a harder direction. The search can miss a lower form or path. A second one, with other random starts and twice the effort, moved 3 of 97 barriers by over 0.1 eV. VASP, on the same structures, came within 0.02 eV of 18 r²SCAN barriers of closed-shell defects in hosts with a gap, on average, and 0.11 at worst.", "doubts": ["Some of these results are doubtful; see the notes after them."], "migration_barrier_eV": {"r2SCAN": 0.01, "HSE06": 0.02}, "r2SCAN_barrier_is_for_travel": "along [0 0 1]", "directions": {"about": "These are r²SCAN's as relaxed, and those by extent count from form A. Directions and planes are in the conventional cell, and stand for their equivalents, which together may span more dimensions than one path does. All but the lowest had a lighter search, and so are upper bounds.", "r2SCAN_barriers_by_extent_of_travel_eV": {"along [0 0 1]": 0.01, "in all three dimensions": 2.14}}, "path": {"about": "Structures and energies here are r²SCAN's as relaxed, before the final single points, and energies count from form A. A letter stands for all of a form's copies by symmetry, and a hop may be taken either way. Up to five of the lowest forms are listed, with those on the path. Other atoms than those named may lie well off their sites.", "forms": {"A": {"r2SCAN_energy_eV": 0.0, "is": "Ar between the sites. Nearest to the guest are 5 O at 2.32 to 2.49 Å, 2 Zr at 2.53 to 2.63 Å, 1 Si at 2.61 Å, 2 O at 2.75 to 2.84 Å and 1 Si at 2.81 Å."}, "B": {"r2SCAN_energy_eV": 1.67, "is": "Ar between the sites. Nearest to the guest are 4 O at 2.36 to 2.53 Å, 1 Zr at 2.72 Å, 2 Si at 2.76 to 2.83 Å and 4 O at 2.83 to 2.95 Å."}}, "hops": [{"hop": 1, "between": ["A", "A"], "largest_moves": "Ar by 0.8 Å", "r2SCAN_energies_along_it_eV": [0.0, 0.0, 0.01, 0.01, 0.0]}, {"hop": 2, "between": ["A", "A"], "largest_moves": "Ar by 0.8 Å", "r2SCAN_energies_along_it_eV": [0.0, 0.01, 0.01, 0.01, 0.0], "is_the_highest": true}], "a_sequence_of_hops_that_repeats": [1, 2], "at_the_highest_saddle": "Nearest to the guest are 4 O at 2.35 to 2.37 Å, 1 Zr at 2.52 Å, 1 Si at 2.58 Å, 2 O at 2.63 Å, 2 Zr at 2.85 to 2.86 Å and at least 2 Si at 2.87 Å."}, "r2SCAN_as_relaxed_by_sites_in_the_supercell_eV": {"96": 0.01, "324": 0.01, "96, for the larger cell's form and saddle": 0.01}, "structures": {"about": "The cells are the host's r²SCAN ones. The atoms are those within 4.5 Å of the guest, in Å from it, as r²SCAN relaxed them. The saddle needn't lie beside the lowest form.", "space_group": "I4_1/amd (141)", "conventional_cell_ang": [[6.624, 0.0, 0.0], [0.0, 6.624, 0.0], [0.0, 0.0, 5.988]], "supercell_ang": [[-9.935, 9.935, 8.982], [9.935, -9.935, 8.982], [9.935, 9.935, -8.982]], "lowest_form": ["Ar 0.00 0.00 0.00", "O -0.73 -2.08 0.72", "O -0.60 2.27 0.05", "O 2.16 -0.35 -0.91", "O -1.93 -0.48 -1.45", "O 1.86 0.53 1.58", "Zr 1.72 1.82 -0.39", "Si -1.90 -1.76 -0.39", "Zr 1.72 -1.63 1.13", "O -1.68 0.56 2.11", "Si -1.77 1.88 1.12", "O 0.40 1.69 -2.24", "Si 1.73 -1.57 -1.89", "Zr -1.76 1.80 -1.87", "O 0.42 -1.51 -2.86", "O 1.61 -2.76 -0.78", "O 0.40 -1.54 2.96", "O -2.97 1.73 0.03", "Zr -1.75 -1.63 2.59", "O -3.06 -1.61 0.71", "Si 1.67 1.75 2.62", "O 1.66 2.97 1.54", "O -1.86 -2.89 -1.53", "O 0.40 1.74 3.64", "Zr -1.72 -1.59 -3.35", "Si 1.59 1.74 -3.36", "O 2.84 1.85 -2.32", "O -1.71 0.52 -3.76", "O 3.76 1.81 0.02", "O 3.76 -1.65 0.74", "O -1.85 3.00 2.27", "O 1.64 3.86 -0.80", "O 1.63 -3.68 1.54", "O 2.83 -1.62 3.04"], "highest_saddle": ["Ar 0.00 0.00 0.00", "O 0.45 -2.26 -0.49", "O -2.26 0.46 0.49", "O 2.01 0.60 1.10", "O 0.60 2.01 -1.10", "Zr -1.78 -1.78 0.00", "Si 1.83 1.83 0.00", "O -0.47 -1.75 1.90", "O -1.75 -0.47 -1.91", "Zr 1.68 -1.76 1.50", "Zr -1.76 1.68 -1.50", "Si 1.64 -1.82 -1.50", "Si -1.82 1.64 1.50", "O -0.50 1.56 2.47", "O 1.55 -0.49 -2.47", "O 2.84 -1.68 -0.41", "O -1.68 2.84 0.41", "O 2.97 1.73 -1.12", "O 1.73 2.98 1.12", "O 1.62 -0.46 3.36", "O -0.47 1.62 -3.36", "Zr 1.67 1.66 2.97", "Zr 1.66 1.67 -2.97", "Si -1.68 -1.71 2.99", "Si -1.71 -1.68 -2.99", "O -2.92 -1.77 1.93", "O -1.77 -2.91 -1.93", "O -1.73 -3.82 0.41", "O -3.82 -1.73 -0.42", "O 1.72 -3.83 1.13", "O 1.78 -2.94 -2.66", "O -2.94 1.78 2.66", "O -3.83 1.72 -1.13", "O -1.70 -0.47 4.04", "O -0.47 -1.70 -4.04"]}, "notes_on_the_results": {"doubts": ["In r²SCAN a form with the displaced host atom further from the guest, or the host further rearranged, lies up to 0.2 eV below the lowest compact form. It isn't the zero here, so the barrier may be too low by that much, or the defect may break up before it travels."]}, "warnings_in_any_run_including_those_set_aside": {"cutoff_below_recommended": "The cutoff of 420 eV is below the recommended 510 eV.", "changed_orbitals": "An atom's p, d or f electrons moved to other orbitals or atoms between two SCF runs.", "neb_end_point": "The last end point is at least 0.405 eV higher than another geometry on the same side of the energy maximum, so the barrier from this end point is underestimated.", "lost_moment": "An atom or the cell lost its initial magnetic moment."}, "run_times": ["a first look at one charge, with several r²SCAN relaxations side by side, in our DFT code (97 atoms): 240 s on 16 vCPUs (AMD EPYC).", "a stretch of the search, which is many r²SCAN relaxations and elastic bands, in our DFT code, 2 runs (97 to 325 atoms): 2,863 to 3,780 s each on 16 vCPUs (AMD EPYC).", "r²SCAN single point, in our DFT code, 2 runs (97 atoms): 17 to 21 s each on 16 vCPUs (AMD EPYC).", "r²SCAN single point, at the higher cutoff and on the finer mesh, in our DFT code, 3 runs (325 atoms): 87 to 128 s each on 16 vCPUs (AMD EPYC).", "relaxations in r²SCAN and then in HSE06, in our DFT code (97 atoms): 109 s on 16 vCPUs (AMD EPYC).", "elastic bands in r²SCAN and then in HSE06, with their ends' relaxations, in our DFT code, 2 runs (97 atoms): 326 to 347 s each on 16 vCPUs (AMD EPYC).", "HSE06 single point, in our DFT code (97 atoms): 76 s on 16 vCPUs (AMD EPYC).", "r²SCAN single points that test a closed shell against spin-polarised states, in our DFT code, 3 runs (97 to 325 atoms): 55 to 266 s each on 16 vCPUs (AMD EPYC)."]}